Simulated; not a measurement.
{"fragment": "BCl3", "formula": "BCl3", "face": "Ir(111)", "about": "Part of a network of reactions for the thermal atomic layer deposition of Ir on itself. The slab was cut from the crystal at rev-vdW-DF2's lattice (a = 3.859 Å), and is 11.1 Å thick, with its lowest 67% of atoms held. In rev-vdW-DF2's tests of this slab with Cl, CO and an adatom, a finer k-mesh than the energies' moved an energy of adsorption by up to 0.02 eV (1.0%), a wider cell (where the site was the same) by 0.05 eV (2.3%), and more held layers by 0.06 eV (2.9%), where the percentages are of those energies' mean size.", "method": "Plane-wave PAW DFT. rev-vdW-DF2 made the structures and vibrations, from starts that learned potentials proposed, and r²SCAN+rVV10, optB88-vdW and RPBE are single points on those structures. optB88-vdW is close kin to rev-vdW-DF2, so their agreement shows little, and RPBE has no dispersion, so it binds large fragments too weakly. A star marks what is adsorbed. Each fragment is alone in its cell on a clean face, where a film that grows is crowded and rough. Energies are electronic, with no zero-point energy unless they say so. The slab is Ir96, with its lowest 64 atoms held, in a cell of 1.03 nm² by 27.5 Å, with a dipole correction. Its k-mesh is 2×2 shifted for structures and 3×3 shifted for energies, which are extrapolated from a Gaussian smearing of 0.2 eV. Each energy had a search for lower electronic states. rev-vdW-DF2's also tested for a magnet, and the other methods have spin only where it found one. Free molecules and solids were relaxed in rev-vdW-DF2 too, in cells and meshes of their own, and each method has one cutoff for them and the slab. Atoms count as bonded within 1.22 times the sum of their covalent radii plus 0.1 Å, and hollows of different stacking aren't told apart. Wavenumbers are with the slab held still, so by the reduced mass the stretch of a bond to one of its atoms is too low, by up to about half where that atom is much the lighter.", "search": "The learned potential PET-MAD relaxed 112 starts, which were made by docking it at random sites. It then tried 64 changes to the lowest. Another learned potential relaxed 144 more starts. DFT relaxed 4 of the proposed structures.", "known_errors": ["Against 9 binding energies of H, O and small molecules on Ru, Rh and Ir, derived from measurements, the mean absolute error was 0.33 eV (29% of the mean size) in rev-vdW-DF2, 0.49 (43%) in r²SCAN+rVV10, 0.33 (29%) in optB88-vdW and 0.29 (25%) in RPBE. In rev-vdW-DF2, all of them were too strong. RPBE's error is mostly that of NH₃ and two alkanes, which it binds too weakly or not at all. In rev-vdW-DF2, 7 differences between them of over 0.2 eV (0.61 on average) were 25% off, and 100% had the right sign. So rev-vdW-DF2 missed our pass mark (0.2 eV and 25%, with differences under 50% off and 85% right in sign). Trends between faces are barely tested. No measured case had a halogen, a precursor or a large ligand, or was on Mo or a compound.", "A random 75 early fragments were searched again, about three times as hard and from another seed. In rev-vdW-DF2 that found a state over 0.1 eV lower (3% of a mean formation energy) in 6 of them, by at most 0.8 eV. The larger ones among them had had about 50 to 65 starts on PET-MAD, where later ones have 112."], "first_starts_that_became_something_else_on_PET-MAD": {"BCl2* + Cl*": 15}, "adsorption_energy_eV": {"reaction": "BCl3(g) → BCl3*", "rev-vdW-DF2": -1.26, "r²SCAN+rVV10": -1.58, "optB88-vdW": -1.23, "RPBE": 0.02, "range": "1.60 eV, 156% of their mean size (0.35 eV without RPBE)", "signs": "too near zero to tell"}, "formation_energy_eV": {"reaction": "3 HCl(g) + BH3(g) → BCl3* + 3 H2(g)", "rev-vdW-DF2": -3.67, "r²SCAN+rVV10": -3.99, "optB88-vdW": -3.65, "RPBE": -2.11, "range": "1.88 eV, 56% of their mean size (0.34 eV without RPBE)", "signs": "agree"}, "desorption": {"about": "Whole, by detailed balance with an ideal gas, assuming that every collision sticks with no barrier, on 15 sites a nm². It may react sooner. The adsorbate's atoms vibrate harmonically on a rigid slab, with imaginary modes and those under 50 cm⁻¹ raised to that, which understates the entropy of what is loosely bound.", "°C": [200, 300, 400], "rev-vdW-DF2_zero_point_change_on_adsorbing_eV": -0.01, "free_energy_of_adsorption_at_10_Pa_eV": {"rev-vdW-DF2": [0.0, 0.25, 0.5], "r²SCAN+rVV10": [-0.33, -0.07, 0.18], "optB88-vdW": [0.03, 0.28, 0.53]}, "log10_rate_constant_per_s": {"rev-vdW-DF2": [3.9, 6.1, 7.6], "r²SCAN+rVV10": [0.4, 3.2, 5.1], "optB88-vdW": [4.2, 6.3, 7.8], "range": [3.8, 3.1, 2.7]}, "unbound_at_this_structure_or_too_weakly_bound_for_a_rate_in": ["RPBE"]}, "in_rev-vdW-DF2": {"bonded": "B to 1 Ir; Cl to 1 Ir (×2)", "bonds_to_the_slab_Å": {"B2–Ir(s)": [2.13], "Cl3–Ir(s)": [2.44], "Cl4–Ir(s)": [2.44]}, "own_bonds_Å": {"Cl1–B2": 1.79, "B2–Cl3": 1.97, "B2–Cl4": 1.97}, "bader_charge_e": -0.22, "bader_charges_e": {"Cl1": -0.66, "B2": 1.38, "Cl3": -0.47, "Cl4": -0.47}, "work_function_eV": {"clean": 5.75, "with_it": 5.74}, "d_band_centre_of_the_bonded_atoms_when_clean_eV": -2.13, "largest_move_of_a_slab_atom_Å": 0.12, "wavenumbers_cm-1": "60 70 78 117 198 213 220 236 302 420 477 762", "poses_and_their_eV_above_it_on_the_structures_mesh": [["B to 1 Ir; Cl to 1 Ir (×2)", 0.0], ["Cl to 1 Ir (×2); B to 1 Ir", 0.01], ["Cl to 1 Ir (×2); B to 1 Ir", 0.09]], "structure_Å": "Cl1 0.00 0.00 3.44; B2 -1.09 0.63 2.16; Cl3 -2.92 -0.05 2.43; Cl4 -1.42 2.55 2.43; Ir(s) -0.56 0.33 0.12; Ir(s) -3.33 0.30 0.05; Ir(s) -1.93 2.73 0.05"}, "run_times": ["a search for a fragment's poses with the learned potential PET-MAD (100 atoms): 463 s on 16 vCPUs (Intel Xeon).", "relaxations with a learned potential, and not DFT (100 atoms): 15 s on one shared H100.", "rev-vdW-DF2 relaxation of a slab, 5 runs (96 to 100 atoms): 58 to 391 s each on 16 vCPUs (AMD EPYC, Intel Xeon).", "rev-vdW-DF2 single point on a slab, with a search for lower electronic states, 3 runs (96 to 100 atoms): 30 to 515 s each on 16 vCPUs (AMD EPYC).", "r²SCAN+rVV10 single point on a slab, with a search for lower electronic states, 2 runs (96 to 100 atoms): 206 to 308 s each on 16 vCPUs (AMD EPYC, Intel Xeon).", "optB88-vdW single point on a slab, with a search for lower electronic states, 2 runs (96 to 100 atoms): 52 to 236 s each on 16 vCPUs (AMD EPYC, Intel Xeon).", "RPBE single point on a slab, with a search for lower electronic states, 2 runs (96 to 100 atoms): 39 to 53 s each on 16 vCPUs (AMD EPYC).", "rev-vdW-DF2 force constants of an adsorbate by finite differences in the DFT code (100 atoms): 1,018 s on 16 vCPUs (Intel Xeon)."]}